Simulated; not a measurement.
{"formula": "LaAuSb2", "space_group": "P4/nmm", "property": "formation and cohesive energy", "units": {"formation energy": "eV per atom", "cohesive energy": "eV per atom"}, "notes": ["The measured volume is a single paper's, mostly at room temperature, and other papers' can differ from it by 1 or 2%.", "These energies are for 0 K, without zero-point motion, and without spin–orbit coupling unless their method names it.", "The starting structure is a measured one from the Crystallography Open Database, with 8 atoms in the primitive cell.", "A method without structure_from relaxed the crystal itself. Its time sums all of its runs on this crystal, with any search of magnetic orders. A method with structure_from starts from that ground state, whose runs its time leaves out, and so does one with relaxed_again_from, which then relaxes the crystal by its own method. Runs on elements and free atoms, which many crystals share, are mostly left out too. Machines differ, so like runs' times can differ severalfold. K-points are counted before symmetry."], "calculated": {"the local density approximation": [{"method": "LDA", "program": "our DFT code", "notes": ["Its PAW files were made for PBE, and in tests two programs' LDA formation energies typically differed by 0.01 eV per atom, and by 0.02 in oxides."], "values": {"formation energy": -0.811}, "volume_above_measured_percent": -3.7, "vCPU_hours": 0.11, "longest_run": "Our DFT code, LDA relaxation (8 atoms, 196 k-points, 5 steps): 26 s on 4 vCPUs (Intel Xeon)"}], "GGAs": [{"method": "AM05", "program": "VASP 6.6.1", "values": {"formation energy": -0.797}, "volume_above_measured_percent": -1.5}, {"method": "BLYP", "program": "our DFT code", "values": {"formation energy": -0.691}, "volume_above_measured_percent": 11.8, "vCPU_hours": 0.084, "longest_run": "Our DFT code, BLYP relaxation (8 atoms, 192 k-points, 6 steps): 31 s on 4 vCPUs (Intel Xeon)"}, {"method": "PBE", "program": "our DFT code", "values": {"formation energy": -0.773}, "volume_above_measured_percent": 3.6, "vCPU_hours": 0.13, "longest_run": "Our DFT code, PBE single point (8 atoms, 432 k-points): 16 s on 4 vCPUs (Intel Xeon)"}, {"method": "PBEsol", "program": "our DFT code", "values": {"formation energy": -0.805}, "volume_above_measured_percent": -1.4, "vCPU_hours": 0.11, "longest_run": "Our DFT code, PBEsol relaxation (8 atoms, 192 k-points, 5 steps): 20 s on 4 vCPUs (Intel Xeon)"}, {"method": "revPBE", "program": "our DFT code", "values": {"formation energy": -0.761}, "volume_above_measured_percent": 5.8, "vCPU_hours": 0.076, "longest_run": "Our DFT code, revPBE relaxation (8 atoms, 192 k-points, 5 steps): 20 s on 4 vCPUs (Intel Xeon)"}, {"method": "RPBE", "program": "our DFT code", "values": {"formation energy": -0.758}, "volume_above_measured_percent": 6.6, "vCPU_hours": 0.11, "longest_run": "Our DFT code, RPBE relaxation (8 atoms, 192 k-points, 6 steps): 30 s on 4 vCPUs (Intel Xeon)"}], "GGAs with dispersion forces": [{"method": "BEEF-vdW", "program": "VASP 6.6.1", "values": {"formation energy": -0.749}, "volume_above_measured_percent": 5.8}, {"method": "optB86b-vdW", "program": "VASP 6.6.1", "values": {"formation energy": -0.792}, "volume_above_measured_percent": 1.1}, {"method": "optB88-vdW", "program": "VASP 6.6.1", "values": {"formation energy": -0.781}, "volume_above_measured_percent": 3.6}, {"method": "PBE+D3", "program": "our DFT code", "values": {"formation energy": -0.808}, "volume_above_measured_percent": -1.2, "vCPU_hours": 0.14, "longest_run": "Our DFT code, PBE+D3 relaxation (8 atoms, 432 k-points, 4 steps): 26 s on 4 vCPUs (Intel Xeon)"}, {"method": "rev-vdW-DF2", "program": "VASP 6.6.1", "values": {"formation energy": -0.786}, "volume_above_measured_percent": 1.5}, {"method": "revPBE+D3", "program": "our DFT code", "values": {"formation energy": -0.814}, "volume_above_measured_percent": -3.3, "vCPU_hours": 0.15, "longest_run": "Our DFT code, revPBE+D3 relaxation (8 atoms, 432 k-points, 4 steps): 36 s on 4 vCPUs (Intel Xeon)"}, {"method": "rVV10", "program": "VASP 6.6.1", "values": {"formation energy": -0.728}, "volume_above_measured_percent": 6.6}, {"method": "vdW-DF-cx", "program": "VASP 6.6.1", "values": {"formation energy": -0.804}, "volume_above_measured_percent": -0.8}, {"method": "vdW-DF2", "program": "VASP 6.6.1", "values": {"formation energy": -0.673}, "volume_above_measured_percent": 15.7}, {"method": "vdW-DF3-opt2", "program": "VASP 6.6.1", "values": {"formation energy": -0.789}, "volume_above_measured_percent": 1.1}], "meta-GGAs": [{"method": "LAK", "program": "VASP 6.6.1", "values": {"formation energy": -0.743}, "volume_above_measured_percent": 9.3, "notes_on_the_results": {"notes": ["Its formation energy is from double hcp La (space group P6_3/mmc, antiferromagnetic in LAK, unlike the real metal), fcc Au (space group Fm-3m) and rhombohedral Sb (space group R-3m)."]}}, {"method": "MS2", "program": "VASP 6.6.1", "values": {"formation energy": -0.829}, "volume_above_measured_percent": -0.4}, {"method": "r²SCAN", "program": "our DFT code", "values": {"formation energy": -0.866, "cohesive energy": 3.98}, "volume_above_measured_percent": 3.3, "vCPU_hours": 0.19, "longest_run": "Our DFT code, r²SCAN single point with density of states (8 atoms, 147 k-points, 1,176-point k-mesh for the density of states): 28 s on 4 vCPUs (Intel Xeon)"}, {"method": "r²SCAN", "program": "VASP 6.6.1", "values": {"formation energy": -0.865, "cohesive energy": 3.96}, "volume_above_measured_percent": 3.3}, {"method": "r²SCAN+D3", "program": "our DFT code", "values": {"formation energy": -0.88}, "volume_above_measured_percent": 1.1, "vCPU_hours": 0.15, "longest_run": "Our DFT code, r²SCAN+D3 relaxation (8 atoms, 192 k-points, 5 steps): 25 s on 4 vCPUs (Intel Xeon)"}, {"method": "r²SCAN+D4", "program": "our DFT code", "values": {"formation energy": -0.873}, "volume_above_measured_percent": 2.0, "vCPU_hours": 0.14, "longest_run": "Our DFT code, r²SCAN+D4 relaxation (8 atoms, 192 k-points, 6 steps): 28 s on 4 vCPUs (Intel Xeon)"}, {"method": "r²SCAN+rVV10", "program": "our DFT code", "values": {"formation energy": -0.874, "cohesive energy": 4.28}, "volume_above_measured_percent": 1.6, "vCPU_hours": 0.24, "longest_run": "Our DFT code, r²SCAN+rVV10 single point (8 atoms, 432 k-points): 13 s on 4 vCPUs (AMD EPYC)"}, {"method": "SCAN", "program": "VASP 6.6.1", "values": {"formation energy": -0.877}, "volume_above_measured_percent": 1.1}, {"method": "r²SCAN+rVV10, corrected for spin–orbit coupling", "program": "our DFT code", "structure_from": "r²SCAN+rVV10", "spin_orbit_shift_from": {"formation energy": "r²SCAN+rVV10+SOC in our DFT code"}, "values": {"formation energy": -0.876}, "vCPU_hours": 0.1, "longest_run": "Our DFT code, r²SCAN+rVV10+SOC single point with density of states (8 atoms, 147 k-points, 1,176-point k-mesh for the density of states): 23 s on 16 vCPUs (AMD EPYC)"}, {"method": "r²SCAN, corrected for spin–orbit coupling", "program": "our DFT code", "structure_from": "r²SCAN", "spin_orbit_shift_from": {"formation energy": "r²SCAN+SOC in our DFT code"}, "values": {"formation energy": -0.868}, "vCPU_hours": 0.08, "longest_run": "Our DFT code, r²SCAN+SOC single point with density of states (8 atoms, 147 k-points, 1,176-point k-mesh for the density of states): 18 s on 16 vCPUs (AMD EPYC)"}], "hybrid functionals": [{"method": "HSE06", "program": "our DFT code", "values": {"formation energy": -0.893}, "volume_above_measured_percent": 1.8, "vCPU_hours": 1.4, "longest_run": "Our DFT code, HSE06 relaxation (8 atoms, 64 k-points, 6 steps): 4.3 min on 16 vCPUs (AMD EPYC)"}, {"method": "HSE06+D3", "program": "our DFT code", "values": {"formation energy": -0.954}, "volume_above_measured_percent": -4.6, "vCPU_hours": 1.0, "longest_run": "Our DFT code, HSE06+D3 relaxation (8 atoms, 64 k-points, 5 steps): 3.2 min on 16 vCPUs (Intel Xeon)"}, {"method": "HSEsol", "program": "our DFT code", "values": {"formation energy": -0.913}, "volume_above_measured_percent": -1.2, "vCPU_hours": 0.72, "longest_run": "Our DFT code, HSEsol relaxation (8 atoms, 64 k-points, 5 steps): 2.1 min on 16 vCPUs (AMD EPYC)"}, {"method": "PBE0", "program": "our DFT code", "values": {"formation energy": -0.914}, "volume_above_measured_percent": 1.8, "vCPU_hours": 0.77, "longest_run": "Our DFT code, PBE0 relaxation (8 atoms, 64 k-points, 5 steps): 2.3 min on 16 vCPUs (AMD EPYC)"}, {"method": "r²SCAN0", "program": "our DFT code", "values": {"formation energy": -0.977}, "volume_above_measured_percent": 2.0, "vCPU_hours": 0.73, "longest_run": "Our DFT code, r²SCAN0 relaxation (8 atoms, 64 k-points, 5 steps): 2.1 min on 16 vCPUs (AMD EPYC)"}, {"method": "r²SCANh", "program": "our DFT code", "values": {"formation energy": -0.91}, "volume_above_measured_percent": 2.7, "vCPU_hours": 0.6, "longest_run": "Our DFT code, r²SCANh relaxation (8 atoms, 64 k-points, 4 steps): 99 s on 16 vCPUs (AMD EPYC)"}, {"method": "HSE06, corrected for spin–orbit coupling", "program": "our DFT code", "structure_from": "HSE06", "spin_orbit_shift_from": {"formation energy": "r²SCAN+SOC in our DFT code"}, "values": {"formation energy": -0.895}, "vCPU_hours": 0.076, "longest_run": "Our DFT code, r²SCAN+SOC single point with density of states (8 atoms, 147 k-points, 1,176-point k-mesh for the density of states): 17 s on 16 vCPUs (AMD EPYC)"}]}, "without_a_value": [{"methods": ["B3LYP in our DFT code"], "why": "It ran, and gave no value of this that we count. Its report says: Elemental Sb couldn't be calculated in B3LYP, so there is no formation energy."}, {"methods": ["OFR2 in VASP"], "why": "Our set-up doesn't run it."}]}